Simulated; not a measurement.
{"reaction": "SiH(NMe2)3 → Si(NMe2)3 + H", "what": "Loss of H from tris(dimethylamino)silane (3DMAS) as a radical, in the gas", "ligands": {"NMe2": "dimethylamido"}, "about": "Each species is calculated as one uncharged molecule in vacuum, in its lowest form found, whatever its form in a real solid, liquid or vapour. Molecules are chosen to fill series, and some have never been made.", "series": ["Loss of H from MH(NMe2)3 as a radical, in the gas", "Loss of X from Si(NMe2)3X as a radical, in the gas", "Loss of H from SiHZ3 as a radical, in the gas", "Loss of H from SiHₙ(NMe2)₄₋ₙ as a radical, in the gas"], "method": {"program": "The DFT code, in Gaussian basis sets, with all electrons and scalar relativity (X2C).", "structures": "Shapes, conformers and spins were searched with the learned potential OrbMol-v2. The lowest few of each spin were then relaxed in PBE0-D3(BJ), which also gave the harmonic vibrations. That used x2c-TZVPPall on C and H, and the energies' basis on other atoms.", "energies": "Single points on those structures, each with a search for lower electronic states, in x2c-TZVPPall (quadruple zeta from K on) with added diffuse functions, and with no counterpoise correction. Open shells are unrestricted, and so is a singlet where that lowers it. Each species has the spin that is lowest in ωB97M-V, which is the main method. ωB97M(2) is a double hybrid.", "CCSD(T)": "On restricted Hartree–Fock orbitals, in x2c-TZVPPall, plus MP2's change on going to x2c-QZVPPall with added diffuse functions. Hf to Hg instead have cc-pwCVTZ-PP and cc-pwCVQZ-PP, with core potentials. The valence is correlated, with any shells just under it, and the rest is frozen. It isn't extrapolated to a complete basis.", "thermal_terms": "An ideal gas at 1 bar, of rigid rotors with PBE0-D3(BJ)'s unscaled harmonic vibrations. The entropy of modes under about 100 cm⁻¹ is damped by Grimme's formula. Only one conformer counts, so entropies and free energies of floppy molecules are rough. All the methods share these terms, and the spin–orbit shift.", "charges_and_bond_orders": "Intrinsic charges and spin populations come from the DFT code's own form of intrinsic atomic orbitals, and bond orders are Wiberg–Mayer indices in similar orbitals.", "spin_orbit_coupling": "Only degenerate radicals' first-order lowering is counted, from their PBE0 orbitals, or for a free atom from the DFT code's built-in PBE atom."}, "check_against_measurements": "On 36 measured main-group bond enthalpies (nearly all to H, halogens or alkyls, and none of them to Ga or In), ωB97M-V is off by a mean of 10 kJ/mol (3.1%), and passes the marks that were set beforehand. Its changes between like molecules are 18% off, and 40 of the 40 clear ones have the right sign. The other methods' mean errors are PBE0-D3(BJ) 4.7% on 39, r²SCAN-D4 5.4% on 39, ωB97M(2) 3.3%, CCSD(T) 3.3% on 38. Cases that the two ωB97M functionals were probably fitted to don't count for those.", "check_of_the_search": "Of 139 random reactions that were searched again, with 2.5 times the effort and other random starts, 0 of 263 species and 2 of 32 saddles came out over 4 kJ/mol lower. The largest fall in a barrier was 41 kJ/mol (13%). The reaction enthalpies moved by a mean of 0.1 kJ/mol (0.04%). That leaves out 1 whose repeat hadn't ended.", "products_less_reactants": {"enthalpy_at_298_K_kJ_per_mol": {"ωB97M-V": 401.0, "PBE0-D3(BJ)": 374.2, "r²SCAN-D4": 371.7, "ωB97M(2)": 397.8, "CCSD(T)": 396.4}, "agreement": "The 5 values agree on its sign. They span 29 kJ/mol, or 7% of ωB97M-V's.", "its_parts_kJ_per_mol": {"ωB97M-V electronic energy": 420.2, "spin–orbit shift": 0.0, "PBE0-D3(BJ) zero-point energy": -26.3, "heating to 298 K": 7.2}, "PBE0-D3(BJ)_entropy_at_298_K_J_per_mol_K": 132, "ωB97M-V_Gibbs_energy_at_1_bar_kJ_per_mol": {"298 K": 362, "500 K": 335, "700 K": 308}, "D3(BJ)_dispersion's_part_of_PBE0's_value_kJ_per_mol": 3.1}, "the_broken_bond_in_PBE0-D3(BJ)": {"ligand": "H", "distances_Å": {"Si–H": 1.49}, "bond_order": 0.85, "relaxed_force_constant_N_per_m": 272, "ligand's_intrinsic_charge_e": -0.19, "ligand's_Bader_charge_e": -0.7, "electronic_energy_to_part_the_unrelaxed_fragments_kJ_per_mol": 399, "their_relaxation_afterwards_kJ_per_mol": {"the rest": -7, "the ligand": 0}}, "ceilings_on_the_rate": {"method": "A rough ceiling, as no path was searched: the equilibrium constant, times the rate at which the two products would rejoin if every collision of hard spheres 5 Å across did so, and at most kT/h. A barrier to rejoining, a change of spin or the need to line up makes the real rate lower, perhaps by powers of ten. It's the forward rate alone, in the high-pressure limit, so a small molecule at a reactor's pressure can be far slower, and a surface far faster. The rates aren't checked against measurements, and an error of 10 kJ/mol changes one 8-fold at 300 °C. The methods share their entropies, whose error can be tenfold too, and isn't in the spread.", "200 °C": {"log10_of_the_rate_per_s": {"ωB97M-V": -26.8, "PBE0-D3(BJ)": -23.8, "r²SCAN-D4": -23.6, "ωB97M(2)": -26.4, "CCSD(T)": -26.3}, "spread_across_methods_in_powers_of_ten": 3.2, "in_ωB97M-V": {"set_by": "the products' parting", "ΔH_kJ_per_mol": 404, "log10_of_the_prefactor_of_exp(−ΔH/RT)_per_s": 17.8}}, "300 °C": {"log10_of_the_rate_per_s": {"ωB97M-V": -19.1, "PBE0-D3(BJ)": -16.6, "r²SCAN-D4": -16.4, "ωB97M(2)": -18.8, "CCSD(T)": -18.7}, "spread_across_methods_in_powers_of_ten": 2.7, "in_ωB97M-V": {"set_by": "the products' parting", "ΔH_kJ_per_mol": 405, "log10_of_the_prefactor_of_exp(−ΔH/RT)_per_s": 17.8}}, "400 °C": {"log10_of_the_rate_per_s": {"ωB97M-V": -13.6, "PBE0-D3(BJ)": -11.6, "r²SCAN-D4": -11.4, "ωB97M(2)": -13.4, "CCSD(T)": -13.3}, "spread_across_methods_in_powers_of_ten": 2.3, "in_ωB97M-V": {"set_by": "the products' parting", "ΔH_kJ_per_mol": 406, "log10_of_the_prefactor_of_exp(−ΔH/RT)_per_s": 17.8}}}, "species": [{"species": "SiH(NMe2)3", "name": "tris(dimethylamino)silane (3DMAS)", "formula": "C6H19N3Si", "spin": "singlet", "starts_relaxed": {"by the learned potential": 32, "by DFT, until clearly higher": 3}, "in_PBE0-D3(BJ)": {"bonds_to_the_centre": [{"ligand": "H", "count": 1, "distances_Å": {"Si–H": 1.49}, "bond_order": 0.85, "relaxed_force_constant_N_per_m": 272, "ligand's_intrinsic_charge_e": -0.19}, {"ligand": "NMe2", "count": 3, "distances_Å": {"Si–N": 1.72}, "bond_order": 0.83, "relaxed_force_constant_N_per_m": 409, "ligand's_intrinsic_charge_e": -0.37}], "angles_degrees": {"H–Si–N": [104, 118], "N–Si–N": [106, 120]}, "centre's_charge_e": {"intrinsic": 1.27, "Bader": 3.05}, "dipole_moment_D": 0.65, "highest_filled_level_eV": -5.84, "orbital_gap_eV": 5.58, "zero_point_energy_kJ_per_mol": 676.4, "entropy_at_298_K_J_per_mol_K": 493, "strongest_harmonic_infrared_bands_[cm⁻¹,km/mol]": [[1024, 388], [1248, 169], [1331, 208], [2979, 543], [3016, 316]], "atoms_Å": "Si 0.000 0.000 0.000; H -1.024 0.821 -0.705; C -0.105 -2.627 0.868; N -0.744 -1.541 0.170; C -1.816 -1.969 -0.690; H -0.821 -3.164 1.503; H 0.692 -2.250 1.511; H 0.335 -3.361 0.178; H -1.476 -2.673 -1.464; H -2.604 -2.472 -0.115; H -2.267 -1.111 -1.192; C 1.424 1.523 1.830; N 0.462 0.478 1.583; C -0.320 0.158 2.751; H 0.942 2.440 2.196; H 2.155 1.215 2.589; H 1.965 1.768 0.916; H -1.063 -0.602 2.516; H -0.846 1.041 3.141; H 0.318 -0.223 3.560; C 1.340 0.556 -2.359; N 1.406 0.160 -0.977; C 2.662 -0.445 -0.613; H 2.116 1.296 -2.594; H 1.482 -0.294 -3.043; H 0.372 1.007 -2.580; H 2.868 -1.353 -1.198; H 3.498 0.248 -0.779; H 2.662 -0.717 0.443"}}, {"species": "Si(NMe2)3", "name": "tris(dimethylamido)silicon", "formula": "C6H18N3Si", "spin": "doublet", "⟨S²⟩_in_ωB97M-V": 0.752, "starts_relaxed": {"by the learned potential": 32, "by DFT, until clearly higher": 1}, "in_PBE0-D3(BJ)": {"bonds_to_the_centre": [{"ligand": "NMe2", "count": 3, "distances_Å": {"Si–N": 1.728}, "bond_order": 0.89, "relaxed_force_constant_N_per_m": 370, "ligand's_intrinsic_charge_e": -0.33}], "angles_degrees": {"N–Si–N": [108, 110]}, "centre's_charge_e": {"intrinsic": 1.02, "Bader": 2.32}, "centre's_intrinsic_spin_population": 0.68, "dipole_moment_D": 0.96, "highest_filled_level_eV": -4.45, "orbital_gap_eV": 3.3, "zero_point_energy_kJ_per_mol": 650.1, "entropy_at_298_K_J_per_mol_K": 510, "strongest_harmonic_infrared_bands_[cm⁻¹,km/mol]": [[1016, 439], [1243, 182], [1325, 171], [2982, 630], [3016, 274]], "atoms_Å": "Si 0.000 0.000 0.000; C -2.294 -1.256 -1.024; N -1.234 -1.208 -0.052; C -1.082 -2.426 0.703; H -3.261 -1.434 -0.537; H -2.355 -0.309 -1.560; H -2.146 -2.060 -1.758; H -0.238 -2.343 1.391; H -0.901 -3.293 0.054; H -1.980 -2.638 1.297; C 0.064 0.941 -2.590; N -0.280 1.191 -1.214; C -0.769 2.521 -0.964; H -0.813 1.019 -3.247; H 0.477 -0.064 -2.700; H 0.816 1.653 -2.955; H -0.973 2.652 0.098; H -1.700 2.715 -1.516; H -0.042 3.284 -1.272; C 1.098 1.516 2.009; N -0.021 0.727 1.562; C -1.047 0.552 2.556; H 1.855 1.578 1.225; H 1.572 1.080 2.899; H 0.791 2.539 2.265; H -0.662 0.051 3.454; H -1.862 -0.047 2.151; H -1.459 1.520 2.874"}}, {"species": "H", "name": "hydrogen atom", "formula": "H", "smiles": "[H]", "spin": "doublet", "⟨S²⟩_in_ωB97M-V": 0.75}], "run_times": ["search over shapes, conformers and spins, with the learned potential OrbMol-v2, 2 runs (28 to 29 atoms): 107 to 108 s each on 4 vCPUs (AMD EPYC).", "PBE0-D3(BJ) relaxations and vibrations, in the DFT code, 2 runs (28 to 29 atoms): 75 to 95 s each on 16 vCPUs (AMD EPYC).", "single points in four functionals, with PBE0's charges and bond orders, in the DFT code, 2 runs (28 to 29 atoms): 55 to 69 s each on 16 vCPUs (AMD EPYC).", "PBE0-D3(BJ) relaxations and vibrations, in the DFT code (1 atoms): 4 s on 4 vCPUs (Intel Xeon).", "single points in four functionals, with PBE0's charges and bond orders, in the DFT code (1 atoms): 7 s on 4 vCPUs (Intel Xeon).", "CCSD(T) in a triple-zeta basis, and MP2 in a quadruple-zeta one, in the DFT code, 2 runs (28 to 29 atoms): 32 to 60 s each on one H200.", "CCSD(T) in a triple-zeta basis, and MP2 in a quadruple-zeta one, in the DFT code (1 atoms): 2 s on 4 vCPUs (AMD EPYC).", "PBE0-D3(BJ) single points of the two unrelaxed fragments, in the DFT code (28 atoms): 6 s on 8 vCPUs (AMD EPYC)."]}